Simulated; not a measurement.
{"material": "amorphous SiO₂/largely crystalline HfO₂ with an oxide layer of 75% Sn and 25% Li", "family": "dipole layers between amorphous silica and largely crystalline hafnia", "design": {"dopant": "Sn", "codopant": "Li", "share": 25}, "added_cations_1e14_per_cm2": {"Li": 1.81, "Sn": 5.44}, "method": "Learned potentials made this structure. NEP89 quenched the two films, and PET-MAD relaxed them, and then, with every mass set to 25 u, melted the middle of the stack at 5000 K, held it at 3200 K for 4.5 ps, cooled it to 1400 K in 9 ps and then to 100 K, and relaxed it. r²SCAN at 500 eV (PAW, Γ point, dipole correction) then relaxed it for up to 12 steps, towards 0.12 eV/Å. Atoms tagged 0 stayed where the potentials put them, and those tagged 2 moved as one body. The undoped stacks' and crystalline oxides' values were calculated beforehand in the DFT code, with the same PAW files. A threshold shift is the vacuum step of a blank, which is the same stack with a layer of HfO₂, less this stack's.", "check_against_measurements": "This method missed its check: for six elements, differences between mean shifts were 0.32 V off, where 0.25 was allowed and predicting no change gives 0.44. That supports a large change's direction, and not its size. The other quantities are unchecked. No measured shift was compared for Li. No measured shift was compared for Sn.", "limits": "There is no silicon channel, gate metal or fixed charge, and the layer was put at the interface by hand. The potentials have no explicit long-range electrostatics. PET-MAD's energies favour large dipoles more than r²SCAN's do, so it probably exaggerates differences between layers. The slab's free faces can set its gap. The melt's height is fixed by an assumed volume for each oxide, which the added thickness mostly repeats.", "note": "This is one small glass. Its step scatters from glass to glass by 0.6 to 1.2 V, depending on the layer, so only the mean of many is a prediction. A state's shares are as the DFT code divides it among the atoms, and another division would give other shares.", "zero_of_the_shifts": "The blank only adds HfO₂ to HfO₂, which should shift nothing, yet its vacuum step lies 0.26 ± 0.05 V from that of the stack with no layer, for an unknown cause. So the zero of these shifts is unsure by about that much, and those from the blank were mostly more negative than the measured ones.", "threshold_shift_of_all_cells_V": {"mean": -0.307, "standard_error": 0.076, "cells": 122, "mean_from_the_stack_with_no_layer": -0.059}, "r2SCAN": {"vacuum_step_hafnia_less_silica_eV": -0.37, "slab_gap_eV": 2.641, "highest_filled_state_shares": {"O": 0.94, "Si": 0.01, "Hf": 0.04, "Sn": 0.0, "Li": 0.01}, "lowest_empty_state_shares": {"O": 0.58, "Si": 0.04, "Hf": 0.02, "Sn": 0.35, "Li": 0.01}, "threshold_shift_V": -1.123, "largest_force_left_eV_per_angstrom": 0.081, "dopants": {"Li": {"effective_coordination_number": 2.77, "oxygen_bond_angstrom": 1.921, "share_of_its_oxygens_on_Si": 0.71, "share_of_its_oxygens_on_Hf": 0.43}, "Sn": {"effective_coordination_number": 4.55, "oxygen_bond_angstrom": 2.0, "share_of_its_oxygens_on_Si": 0.32, "share_of_its_oxygens_on_Hf": 0.55}}, "Si_O_Si_bridges": 43, "oxygens_on_one_Si": 10, "O_O_bonds": 0}, "HSE06_on_that_structure": {"vacuum_step_hafnia_less_silica_eV": -0.436, "slab_gap_eV": 3.699}, "structure_from_the_learned_potentials": {"cell_angstrom": [10.5, 10.5, 29.0], "elements": "O Si Si O O Si Si O O Si O O Si O O O O O Si O O O O O O O O O Si O O Si O O O Si Si O O O Si O O O Si O O Si O O Si Si Si O Si O O O O Si O O Si Si Si O Si Si O O O O Hf Hf O Hf Hf O O O Hf Hf O O O O O O O O O O Hf O O O Hf Hf Hf O O O O O O Hf O Hf O O O O O O O O O Hf Hf Hf O O O Hf O O O Hf O O Hf Hf Hf O O Hf O O Hf O O Hf O Hf O O Sn Sn Sn Sn O O O O O O O O Li O O Li Sn O Sn", "tags": "100010111110100100110000101010101110111100001000010111000110101000100110121112112212122212122221121221112221121211222221211111121211212222111122111111111111111111111", "positions_angstrom": [[10.124, 0.029, 10.157], [2.773, 7.508, 6.242], [5.548, 6.995, 7.046], [3.584, 1.217, 7.987], [2.711, 1.711, 10.801], [3.217, 6.475, 8.752], [9.872, 5.554, 10.767], [3.961, 3.02, 12.729], [2.509, 8.564, 11.936], [3.099, 1.649, 12.426], [8.479, 2.451, 9.278], [2.497, 7.604, 7.841], [3.943, 9.389, 11.59], [8.548, 8.969, 6.084], [0.393, 4.509, 6.82], [10.028, 8.126, 13.908], [6.854, 7.806, 7.558], [10.115, 5.268, 9.183], [3.766, 1.142, 9.63], [4.597, 7.066, 18.056], [9.142, 8.653, 8.654], [6.147, 5.694, 6.284], [2.276, 0.732, 5.854], [8.913, 0.657, 7.621], [2.804, 0.424, 15.996], [10.33, 0.14, 5.476], [4.862, 8.171, 14.889], [8.212, 4.478, 7.527], [8.591, 8.732, 13.556], [4.796, 1.503, 5.704], [9.534, 4.03, 11.305], [2.027, 4.667, 6.774], [2.93, 6.702, 10.287], [8.571, 9.452, 12.069], [5.108, 2.055, 9.909], [0.05, 9.358, 9.074], [5.548, 3.608, 9.788], [3.927, 0.234, 12.593], [3.916, 10.08, 10.045], [7.443, 7.537, 13.641], [6.69, 4.342, 6.985], [7.545, 0.778, 5.36], [4.416, 7.71, 6.089], [2.776, 3.269, 6.364], [8.777, 0.168, 11.055], [5.593, 3.934, 8.127], [2.401, 5.958, 5.806], [9.656, 5.201, 7.636], [9.346, 6.672, 7.025], [8.593, 1.647, 11.718], [8.824, 0.057, 6.089], [1.925, 1.589, 15.26], [1.715, 7.478, 11.012], [0.875, 8.298, 9.916], [1.202, 10.078, 6.182], [2.55, 5.073, 8.262], [4.798, 6.534, 8.406], [0.636, 6.308, 11.47], [4.528, 4.538, 10.655], [6.364, 1.635, 6.117], [6.947, 3.757, 10.704], [6.475, 1.238, 7.7], [8.406, 2.991, 10.808], [3.366, 1.736, 6.471], [7.773, 1.135, 8.683], [0.888, 9.844, 7.772], [4.338, 4.567, 12.307], [8.456, 7.984, 7.35], [6.737, 3.186, 5.872], [5.731, 5.034, 12.99], [7.528, 0.089, 9.927], [1.851, 8.677, 5.588], [4.76, 3.13, 19.53], [4.621, 2.161, 23.214], [7.237, 9.026, 17.726], [8.332, 2.918, 19.262], [1.057, 8.635, 19.485], [2.87, 1.013, 23.638], [1.213, 4.609, 18.061], [8.484, 6.36, 11.107], [2.868, 10.078, 22.11], [6.373, 10.077, 22.109], [1.146, 7.181, 17.718], [4.621, 3.414, 21.632], [8.153, 6.668, 18.506], [6.373, 8.704, 23.579], [9.871, 8.703, 23.59], [8.132, 8.666, 21.627], [4.532, 9.778, 18.096], [2.868, 6.265, 23.639], [6.411, 9.882, 19.954], [4.621, 0.689, 21.823], [9.868, 4.823, 22.115], [8.12, 5.942, 21.819], [6.372, 1.012, 23.637], [2.884, 9.867, 20.0], [8.117, 8.433, 19.532], [4.62, 7.412, 23.211], [2.87, 5.927, 18.241], [1.112, 8.666, 21.627], [8.123, 3.416, 21.63], [9.746, 9.776, 19.907], [9.654, 6.073, 16.272], [6.322, 3.596, 15.688], [1.12, 0.693, 21.822], [2.867, 4.825, 22.117], [4.619, 5.939, 21.824], [1.21, 3.311, 19.563], [8.311, 4.231, 17.74], [6.372, 3.454, 23.585], [10.25, 2.058, 18.934], [8.123, 0.692, 21.819], [5.224, 8.501, 11.679], [6.681, 6.429, 16.374], [1.119, 3.414, 21.635], [2.866, 8.705, 23.579], [6.37, 6.264, 23.638], [8.123, 2.159, 23.212], [6.37, 4.826, 22.114], [6.275, 5.99, 18.455], [4.622, 8.664, 21.627], [6.352, 4.544, 19.943], [2.741, 7.352, 19.691], [6.34, 0.396, 17.971], [3.512, 5.465, 16.081], [9.842, 4.427, 19.942], [10.077, 7.277, 19.778], [8.122, 7.412, 23.21], [1.23, 10.222, 18.141], [9.866, 3.452, 23.588], [6.647, 8.621, 15.757], [3.057, 0.537, 18.07], [1.117, 7.413, 23.211], [6.481, 2.04, 19.451], [9.867, 6.26, 23.639], [9.871, 10.074, 22.112], [9.87, 1.008, 23.64], [1.118, 5.94, 21.823], [4.559, 8.45, 19.591], [6.275, 7.337, 19.945], [2.834, 2.097, 19.387], [9.987, 5.852, 18.348], [2.87, 3.454, 23.59], [1.12, 2.159, 23.217], [0.42, 1.538, 15.885], [1.956, 1.549, 13.597], [3.557, 6.76, 14.585], [7.483, 5.801, 12.718], [4.463, 3.586, 16.227], [10.042, 0.526, 17.394], [4.68, 1.94, 17.651], [8.216, 1.261, 17.785], [7.99, 9.666, 14.695], [2.687, 2.969, 15.689], [2.015, 7.83, 15.031], [5.887, 10.421, 16.058], [9.754, 9.108, 16.838], [8.491, 4.72, 13.986], [6.497, 8.885, 10.497], [3.277, 5.62, 12.959], [2.942, 4.632, 19.972], [4.229, 10.022, 15.09], [0.224, 7.749, 15.768], [4.636, 4.509, 18.059], [7.877, 4.923, 15.838]]}, "structure_after_r2SCAN": {"cell_angstrom": [10.5, 10.5, 29.0], "elements": "O Si Si O O Si Si O O Si O O Si O O O O O Si O O O O O O O O O Si O O Si O O O Si Si O O O Si O O O Si O O Si O O Si Si Si O Si O O O O Si O O Si Si Si O Si Si O O O O Hf Hf O Hf Hf O O O Hf Hf O O O O O O O O O O Hf O O O Hf Hf Hf O O O O O O Hf O Hf O O O O O O O O O Hf Hf Hf O O O Hf O O O Hf O O Hf Hf Hf O O Hf O O Hf O O Hf O Hf O O Sn Sn Sn Sn O O O O O O O O Li O O Li Sn O Sn", "tags": "100010111110100100110000101010101110111100001000010111000110101000100110121112112212122212122221121221112221121211222221211111121211212222111122111111111111111111111", "positions_angstrom": [[10.125, 0.057, 10.128], [2.773, 7.508, 6.242], [5.548, 6.995, 7.046], [3.584, 1.217, 7.987], [2.67, 1.728, 10.682], [3.217, 6.475, 8.752], [9.813, 5.557, 10.743], [3.851, 2.986, 12.67], [2.514, 8.521, 11.933], [2.989, 1.625, 12.305], [8.406, 2.473, 9.298], [2.497, 7.604, 7.841], [3.92, 9.37, 11.531], [8.548, 8.969, 6.084], [0.393, 4.509, 6.82], [9.946, 7.979, 13.602], [6.854, 7.806, 7.558], [10.115, 5.268, 9.183], [3.764, 1.113, 9.601], [4.411, 6.919, 17.629], [9.142, 8.653, 8.654], [6.147, 5.694, 6.284], [2.276, 0.732, 5.854], [8.913, 0.657, 7.621], [2.63, 0.276, 15.592], [10.33, 0.14, 5.476], [4.676, 8.101, 14.501], [8.212, 4.478, 7.527], [8.519, 8.628, 13.344], [4.796, 1.503, 5.704], [9.511, 4.029, 11.272], [2.027, 4.667, 6.774], [2.896, 6.688, 10.276], [8.471, 9.375, 11.877], [5.132, 1.992, 9.908], [0.05, 9.358, 9.074], [5.516, 3.558, 9.764], [3.851, 0.232, 12.517], [3.833, 10.051, 9.998], [7.324, 7.48, 13.39], [6.69, 4.342, 6.985], [7.545, 0.778, 5.36], [4.416, 7.71, 6.089], [2.776, 3.269, 6.364], [8.764, 0.176, 11.003], [5.593, 3.934, 8.127], [2.401, 5.958, 5.806], [9.656, 5.201, 7.636], [9.346, 6.672, 7.025], [8.567, 1.627, 11.714], [8.824, 0.057, 6.089], [1.681, 1.448, 14.984], [1.683, 7.455, 11.016], [0.887, 8.322, 9.922], [1.202, 10.078, 6.182], [2.55, 5.073, 8.262], [4.798, 6.534, 8.406], [0.559, 6.327, 11.443], [4.412, 4.454, 10.538], [6.364, 1.635, 6.117], [6.888, 3.775, 10.751], [6.475, 1.238, 7.7], [8.368, 2.991, 10.84], [3.366, 1.736, 6.471], [7.773, 1.135, 8.683], [0.888, 9.844, 7.772], [4.112, 4.534, 12.164], [8.456, 7.984, 7.35], [6.737, 3.186, 5.872], [5.418, 5.212, 12.852], [7.516, 0.092, 9.895], [1.851, 8.677, 5.588], [4.578, 2.985, 19.114], [4.451, 2.031, 22.767], [7.029, 8.882, 17.305], [8.127, 2.776, 18.893], [0.896, 8.462, 19.047], [2.7, 0.882, 23.191], [1.024, 4.457, 17.648], [8.387, 6.339, 10.955], [2.698, 9.948, 21.664], [6.203, 9.947, 21.662], [0.974, 7.0, 17.339], [4.451, 3.284, 21.185], [7.972, 6.52, 18.072], [6.203, 8.574, 23.132], [9.701, 8.573, 23.143], [7.962, 8.536, 21.18], [4.367, 9.632, 17.648], [2.698, 6.135, 23.192], [6.232, 9.744, 19.516], [4.451, 0.559, 21.376], [9.698, 4.693, 21.668], [7.95, 5.812, 21.372], [6.202, 0.882, 23.19], [2.732, 9.729, 19.558], [7.948, 8.284, 19.086], [4.45, 7.281, 22.764], [2.693, 5.766, 17.839], [0.942, 8.535, 21.18], [7.953, 3.286, 21.183], [9.563, 9.67, 19.418], [9.477, 5.889, 15.866], [6.098, 3.47, 15.259], [0.95, 0.562, 21.375], [2.697, 4.695, 21.67], [4.449, 5.809, 21.377], [1.032, 3.158, 19.134], [8.124, 4.061, 17.334], [6.202, 3.323, 23.138], [10.053, 1.9, 18.586], [7.953, 0.562, 21.372], [5.23, 8.526, 11.589], [6.486, 6.291, 15.951], [0.949, 3.284, 21.188], [2.696, 8.574, 23.132], [6.2, 6.134, 23.191], [7.953, 2.029, 22.766], [6.2, 4.696, 21.667], [6.093, 5.852, 18.034], [4.452, 8.534, 21.18], [6.193, 4.393, 19.502], [2.573, 7.206, 19.277], [6.157, 0.277, 17.553], [3.308, 5.303, 15.691], [9.657, 4.286, 19.515], [9.888, 7.14, 19.365], [7.952, 7.281, 22.763], [1.087, 10.066, 17.736], [9.696, 3.321, 23.142], [6.475, 8.516, 15.37], [2.897, 0.389, 17.656], [0.947, 7.282, 22.764], [6.286, 1.897, 19.053], [9.697, 6.13, 23.192], [9.701, 9.943, 21.666], [9.7, 0.878, 23.193], [0.948, 5.81, 21.376], [4.392, 8.313, 19.148], [6.106, 7.197, 19.506], [2.657, 1.966, 18.947], [9.794, 5.691, 17.953], [2.7, 3.324, 23.143], [0.95, 2.028, 22.77], [0.184, 1.312, 15.588], [1.732, 1.511, 13.322], [3.389, 6.683, 14.293], [7.225, 5.753, 12.448], [4.254, 3.425, 15.833], [9.834, 0.314, 17.147], [4.524, 1.789, 17.23], [8.03, 1.124, 17.413], [7.972, 9.565, 14.494], [2.418, 2.812, 15.508], [1.863, 7.742, 14.782], [5.735, 10.327, 15.619], [9.596, 8.871, 16.632], [8.224, 4.558, 13.6], [6.717, 8.879, 10.695], [2.956, 5.518, 12.715], [2.773, 4.486, 19.536], [4.086, 9.972, 14.671], [0.068, 7.583, 15.476], [4.466, 4.356, 17.636], [7.674, 4.762, 15.472]]}, "run_times": ["melt and quench of 2 cells with the learned potential PET-MAD, 64 runs (165 atoms): 2,043 to 7,352 s each on 4 vCPUs (AMD EPYC, Intel Xeon).", "r²SCAN relaxation, 126 runs (165 atoms): 115 to 735 s each on 16 vCPUs (AMD EPYC, Intel Xeon).", "HSE06 single point, 3 runs (165 atoms): 440 to 572 s each on 16 vCPUs (AMD EPYC)."]}